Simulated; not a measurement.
{"formula": "Bi2Se2S", "space_group": "Pnma", "property": "point defect", "of": {"defect": "Er on Bi's site", "site": ["Bi", "4c", 0.0131, 0.25, 0.1656]}, "method": {"name": "HSE06 supercell at one k-point, with the atoms held where r²SCAN+rVV10 left them after a search in PBEsol, and corrected for its size, with the 4f electrons of Er held in the core, as many as Er³⁺ has", "program": "VASP 6.6.1, with our DFT code for the band gap and the permittivities, and pydefect 0.10.1 for the correction", "known_error": "This sort of defect wasn't checked systematically, but donors' levels deeper than 0.1 eV were 0.3 eV from measured ones on average, and anion vacancies' 0.5 eV; any level at which the 4f shell of Er gains or loses an electron is missing, and so is any charge that needs one."}, "notes": ["Charges from +2 to −2 were calculated, in a supercell of 60 atoms whose images lie 11.4 Å apart. There, at one mean-value k-point, away from Γ, VASP relaxed 19 defect structures with PBEsol, and then, with r²SCAN+rVV10, the best at each charge that the defect held. A relaxation stops, often at its first step in the second functional, once it is predicted to gain under 4 meV more in the first or 8 meV in the second, and that gain is counted. One that runs out of steps may have up to 50 meV left. The size correction (after Kumagai and Oba) uses a static permittivity of 21 to 110 by axis. Of two sites it is on the one that is lowest at a charge of 0, by 0.34 eV in PBEsol. Its other charges were started only there, and on another site its levels may differ.", "The 4f electrons of Er are held in the core, so any band edge, level or trapping that they would bring is left out.", "An electron that might trap itself beside it wasn't sought. This Er has no valence electron left to give once the defect's charge is 0, so at +2 the further holes are on the host's atoms. Only the nearest neighbours are listed, so longer bonds may be left out.", "The remaining notes are on the crystal's structure and ground state.", "Without spin–orbit coupling, the gap in r²SCAN+rVV10 of a compound of Pb, Bi or Po can be far wider than the real one, as it is in PbTe and Bi₂Te₃.", "With spin–orbit coupling a gap in r²SCAN+rVV10 is usually too narrow, so it needn't be nearer the real one than the gap without."], "caution": "Some of these results are doubtful; see the notes after them.", "values": {"host_band_gap_eV": 1.54, "stable_charges": null, "transition_levels": [{"charges": "+2/0", "above_valence_band_eV": null, "below_conduction_band_eV": null}]}, "structure": {"cell": {"a": 11.651, "b": 4.084, "c": 11.366}, "sites": [["Bi", "4c", 0.0131, 0.25, 0.1656], ["Bi", "4c", 0.3387, 0.25, 0.9627], ["Se", "4c", 0.0526, 0.25, 0.6337], ["Se", "4c", 0.2217, 0.25, 0.2994], ["S", "4c", 0.3815, 0.25, 0.5546]], "relaxed_in": "r²SCAN+rVV10", "starting_structure": "a calculated one from the Materials Project"}, "ground_state": {"method": "r²SCAN+rVV10", "program": "our DFT code", "energy_above_hull_meV_per_atom": 9, "magnetic_order": "none"}, "notes_on_the_results": {"notes": ["VASP then ran HSE06 on three of the defect's structures and on the perfect cell, with the atoms held. Those are the states that were stable in r²SCAN or might become so, and the hybrid hasn't tested any other charge. The valence-band top is the perfect cell's highest level, moved by r²SCAN's step from its k-point to the true top, and the gap of 1.5 eV is HSE06's by our DFT code. These values leave out spin–orbit coupling, which narrows the ground state's gap by 0.47 eV.", "As the Fermi level rises through the gap, the defect's charge seems to go from +2 to 0. (+2/0) isn't settled: at a charge of +1, its electron might trap itself in so polar a crystal, and no distortion that would trap it was calculated. Whatever that state's energy, the charges +2 and 0 cross 0.43 eV above the valence-band top and 1.10 eV below the conduction-band bottom. The charge of 0 may not be stable at all, since the state at a charge of +1 may lie lower. No negative state was found to be stable in the gap (though the crossing (0/−2) lies only 0.10 eV inside the conduction band).", "Counting from the valence-band top, the study from r²SCAN+rVV10's energies, in the same gap, has (+2/0) unsettled at 0.31 eV.", "At a charge of 0, it has 3 S at 2.69 to 2.76 Å and 4 Se at 2.91 to 3.22 Å, where Bi had 3 S at 2.70 to 2.93 Å and 4 Se at 2.87 to 3.42 Å. At a charge of +2, it has 3 S at 2.66 to 2.75 Å and 4 Se at 2.79 to 3.06 Å, where Bi had 3 S at 2.70 to 2.93 Å and 4 Se at 2.87 to 3.42 Å, and lies 0.5 Å off the site, and one S atom has moved 0.9 Å off its site, and two S have formed a bond of 2.09 Å.", "The remaining notes are on the crystal's structure and ground state.", "The crystal lies 9 meV per atom above another structure of this formula, one built by analogy with a form of Bi₂Te₂S, in space group R-3m.", "The ground state's band edges weren't searched for again with spin–orbit coupling, so its gap with that may be too wide."]}, "run_times": {"this_property": ["Our DFT code, r²SCAN single point, 2 runs (20 atoms): 18 s (20 k-points) and 24 s (84 k-points) on 4 vCPUs.", "Our DFT code, r²SCAN single point with band energies, 3 runs (20 atoms, 20 k-points): from 26 s (bands at 24 k-points) to 33 s (bands at 18 k-points) on 4 vCPUs (Intel Xeon), summing to 91 s.", "Our DFT code, HSE06 single point with band energies (20 atoms, 32 k-points, bands at 4 k-points): 3.4 min on 32 vCPUs (AMD EPYC).", "Our DFT code, r²SCAN single point with band energies (20 atoms, 63 k-points, bands at 4 k-points): 36 s on 4 vCPUs (AMD EPYC).", "Our DFT code, r²SCAN DFPT Γ-point phonons, permittivity and Born charges with their ground state (20 atoms, 40 k-points, further k-points of its own for the field's response): 3.8 min on 16 vCPUs (AMD EPYC).", "pydefect, finite-size charge corrections, 19 runs: 2 to 5 s each on 4 vCPUs, summing to 68 s.", "Its runs, timed or not, include those on the perfect crystal, and the semilocal search for the defect's structures."]}}